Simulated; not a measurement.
{"formula": "SrSe4Br6", "space_group": "P-1", "property": "Bader charges", "method": {"name": "r²SCAN+rVV10, with Bader's analysis of the density", "program": "our DFT code", "known_error": "In our tests on over 100 crystals, our DFT code's and VASP's mean charges of an element differed by 0.01 e in the median, and by about 0.3 e at most, in perchlorates, where our DFT code's match a calculation with all the electrons."}, "notes": ["Sites are numbered by element in the order of the structure's list, and are given only where an element's atoms differ by 0.05 e or more.", "A Bader charge is not an oxidation state: in a salt it's usually smaller, and in an alloy it also counts how the atoms share the space.", "Our own script averages the atoms' charges, and gives any maximum of the density on a bond between two like atoms of a non-metal or metalloid to those atoms.", "The remaining notes are on the crystal's structure and ground state.", "The gap of a halide in r²SCAN+rVV10 is typically 25 to 35% too narrow, by our tests."], "caution": "The crystal's structure or ground state is in some doubt; see the notes after the results.", "values": {"mean_charges_e": {"Sr": 1.59, "Se": 0.31, "Br": -0.47}, "charges_of_unlike_sites_e": {"Se1": 0.41, "Se2": 0.22, "Br1": -0.38, "Br2": -0.55, "Br3": -0.49}, "mean_basin_volumes_Å3": {"Sr": 19.9, "Se": 23.4, "Br": 38.0}}, "structure": {"cell": {"a": 6.532, "b": 7.233, "c": 8.259, "alpha": 80.35, "beta": 63.31, "gamma": 86.07}, "sites": [["Sr", "1a", 0, 0, 0], ["Se", "2i", 0.0944, 0.5468, 0.6539], ["Se", "2i", 0.2251, 0.6182, 0.3144], ["Br", "2i", 0.1156, 0.1456, 0.278], ["Br", "2i", 0.2923, 0.6627, 0.9518], ["Br", "2i", 0.3697, 0.2292, 0.6374]], "relaxed_in": "r²SCAN+rVV10", "starting_structure": "a calculated one from the Alexandria database"}, "ground_state": {"method": "r²SCAN+rVV10", "program": "our DFT code", "energy_above_hull_meV_per_atom": 60, "magnetic_order": "none"}, "notes_on_the_results": {"notes": ["The remaining notes are on the crystal's structure and ground state.", "The crystal's relaxation moved far from the starting structure."]}, "run_times": {"this_property": ["Our DFT code, r²SCAN+rVV10 single point with Bader charges (11 atoms, 120 k-points): 11 s on 16 vCPUs (Intel Xeon)."]}}